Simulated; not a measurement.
{"film": "amorphous Ta₂O₅", "guest": "W", "method": "Plane-wave PAW DFT in our DFT code, at Γ, in fixed periodic cells with one added atom of the guest. Many starts were proposed by a learned potential, and r²SCAN found every structure here, with a cutoff of 330 eV, coarse grids and a held total spin. Energies are single points at those structures, with a free spin and the program's search for lower electronic states, in r²SCAN, r²SCAN+rVV10 and PBEsol at 570 eV, and in HSE06 and DD-PBE0 at 510 eV. (The cutoffs are smooth, and the program's warnings quote their upper ends, 10% higher.) Another method may prefer another site, spin or path than r²SCAN's. DD-PBE0 is PBE0 with 1/ε∞ of exact exchange, here 0.23. A full shell with a wide gap was tested for a magnetic state only in r²SCAN. There is no spin–orbit coupling, and no thermal or zero-point term. A cell's highest filled and lowest empty Kohn–Sham levels are given where they lie at the guest, shifted for its images, which can put them outside the gap.", "cells": "The film is modelled by 6 periodic cells, with no surface, which were chosen from 8 for a low energy and a wide gap. First the learned potential PET-MAD-S 1.6 quenched them from the melt at a median rate of about 70 K/ps, with springs to keep hot anions from pairing. r²SCAN, in an earlier build of our DFT code, then aged each by keeping whichever of over 100 local disturbances lowered it, and r²SCAN+rVV10 relaxed it to zero stress. This record uses 3 of them.", "check_against_measurements": "We found no measured energy of solution or charge level to check these against. Ten ions' bonds in silica, two silicate glasses and As₂Se₃ were a mean of 3.7% from those in X-ray absorption, and mostly too long, which missed our mark of 3%. The measured ions have compensating charges nearby, which these lack, and six are in a glass of another composition.", "known_errors": "Cells scatter by a median 0.14 eV, and in 10 trials another seed's first search moved the stablest energy by a mean of 0.15 eV (each about 6% of a typical one), and at worst by 0.65 eV. In cells four times as large, 9 energies at charge +1 moved by a mean of 0.02 eV (about 1%), 16 at +2 by 0.10 eV (2%), and 10 at higher charges by 0.25 eV (5%), and at worst by 0.53 eV. About a tenth of charged sites have a potential that is centred away from the guest, and can be further off. VASP's r²SCAN, at the same structures, differed from 21 energies of solution by a mean of 0.04 eV (1.5%). A search twice as hard found a site over 0.1 eV lower for 16 of 81 charges, and ended that much higher for 3. Real films have rarer and deeper sites, and other defects, than a few small cells do, and their density may differ.", "film_alone": {"atoms_in_a_cell": {"O": 75, "Ta": 30}, "density_g_per_cm3": 7.82, "r²SCAN_permittivity_at_Γ_as_a_median_of_three_cells": {"static": 22.33, "optical": 4.35}, "gap_at_Γ_eV": {"r²SCAN": 3.74, "r²SCAN+rVV10": 3.73, "PBEsol": 3.27, "HSE06": 4.81, "DD-PBE0": 5.39}}, "definitions": "An energy of solution is that of moving one atom from its own crystal (bcc W, relaxed in each semilocal method on a dense mesh), or from the vacuum, to the lowest site found in a cell. Any electrons go to or from the middle of that method's gap. A real contact sets another Fermi level, and each eV higher adds the charge × 1 eV, so a negative energy needn't mean that the metal dissolves. A charge is the whole cell's, and needn't be the guest's oxidation state. Its images are corrected by Kumagai and Oba's scheme. Charges from 0 to +6 were tried. A learned potential relaxed over 100 starts in a cell, in its voids and its bonds, and at each charge r²SCAN relaxed the lowest few and some others. In cell 1 r²SCAN also started from low sites found there for Sn, Mo and Ru. In cell 2 r²SCAN also started from low sites found there for Mo, Ge and Co. In cell 3 r²SCAN also started from low sites found there for Mo, Sc and Ge. The guest replaces no atom, so a slow reaction with the film could end lower. A charge has values only if r²SCAN leaves no loose electron, hole or spin in the film in at least half of the cells, though the film's own bonds may take up or give a pair of electrons. A level under 0 or over the gap lies in a band. Two of the film's atoms count as bonded up to 0.33 Å over their covalent radii's sum, unless both are Si, Ge, B or P and they share two or more N, O or C neighbours. A bond is listed as broken or made only if their distance also changes by over 0.5 Å, and a metal's contacts with metals, Si or Ge aren't listed.", "stablest_charge_at_mid-gap": {"r²SCAN": "+6", "r²SCAN+rVV10": "+6", "PBEsol": "+6", "HSE06": "+6", "DD-PBE0": "+6"}, "its_mean_energy_of_solution_eV": {"from_its_crystal": {"r²SCAN": -2.92, "r²SCAN+rVV10": -3.03, "PBEsol": -2.69}, "from_the_free_atom": {"r²SCAN": -10.85, "r²SCAN+rVV10": -11.38, "PBEsol": -11.84, "HSE06": -11.44, "DD-PBE0": -11.43}}, "references'_moments_μB": {"the_free_atom": 6.0}, "mean_charge_levels_over_the_valence_edge_eV": {"r²SCAN": {"+6/+5": 2.42, "+5/+4": 2.48, "+4/+2": 2.93, "+2/+1": 3.05, "+1/0": 3.17}, "r²SCAN+rVV10": {"+6/+5": 2.42, "+5/+4": 2.46, "+4/+2": 2.91, "+2/+1": 3.04, "+1/0": 3.15}, "PBEsol": {"+6/+4": 2.21, "+4/+2": 2.6, "+2/+1": 2.66, "+1/0": 2.82}, "HSE06": {"+6/+5": 2.97, "+5/+4": 3.24, "+4/+2": 3.7, "+2/+1": 3.8, "+1/0": 4.0}, "DD-PBE0": {"+6/+5": 3.28, "+5/+4": 3.51, "+4/+2": 3.98, "+2/+1": 4.07, "+1/0": 4.26}}, "methods_agree_on": {"the_stablest_charge": true, "the_sign_from_its_crystal": true, "the_sign_from_the_free_atom": true}, "by_charge": {"0": {"mean_from_its_crystal_eV": {"r²SCAN": 2.84, "r²SCAN+rVV10": 2.68, "PBEsol": 2.57}, "mean_from_the_free_atom_eV": {"r²SCAN": -5.09, "r²SCAN+rVV10": -5.68, "PBEsol": -6.58, "HSE06": -4.47, "DD-PBE0": -4.54}, "r²SCAN_lowest_sites": {"cell 1": {"from_its_crystal_eV": 2.43, "film's_bonds_changed": {"broken": {"Ta–O": 6}, "made": {"Ta–O": 8}}, "neighbours_Å": "O 1.98, O 2.03, O 2.07, O 2.12, O 2.19, Ta 2.48", "guest's_Bader_charge_e": 1.55, "cell's_moment_μB": 0, "highest_filled_level": {"over_the_film's_valence_edge_eV": 3.06, "share_on_the_guest": 0.38}, "atoms_within_3.6_Å_of_the_guest_xyz": "O 1.18 -1.57 -0.31; O -1.24 -1.20 -1.06; O 1.63 1.28 0.15; O 0.11 0.10 2.12; O -1.30 1.68 0.52; Ta -2.38 0.36 -0.57; Ta 1.16 1.89 -1.70; O -1.00 -2.25 1.53; O -0.15 3.12 -1.18; Ta -1.94 -2.89 0.02; Ta -1.03 -1.26 3.20"}, "cell 2": {"from_its_crystal_eV": 3.44, "film's_bonds_changed": {"broken": {"Ta–O": 2}, "made": {"Ta–O": 3}}, "neighbours_Å": "O 1.92, O 2.06, O 2.10, O 2.17, O 2.27, O 2.40, Ta 2.59", "guest's_Bader_charge_e": 1.54, "cell's_moment_μB": 0, "highest_filled_level": {"over_the_film's_valence_edge_eV": 2.54, "share_on_the_guest": 0.33}, "atoms_within_3.6_Å_of_the_guest_xyz": "O -1.51 -1.15 -0.29; O 0.83 -1.82 0.50; O -1.13 1.74 -0.31; O 2.15 0.15 -0.26; O 0.43 1.44 1.70; O -0.92 -0.87 2.04; Ta 0.27 1.71 -1.93; Ta -1.01 -1.22 -2.21; Ta 2.20 -1.71 -1.01; O 1.33 2.66 -0.56; Ta -1.01 1.02 2.86; O 0.07 0.33 -3.30; O 0.70 -2.29 -2.36; Ta 0.46 -2.66 2.23; Ta -2.52 -2.01 1.57"}, "cell 3": {"from_its_crystal_eV": 2.64, "film's_bonds_changed": {"broken": {"Ta–O": 5}, "made": {"Ta–O": 4}}, "neighbours_Å": "O 1.95, O 1.96, O 2.05, O 2.17, Ta 2.59, O 2.74", "guest's_Bader_charge_e": 1.4, "cell's_moment_μB": 0, "highest_filled_level": {"over_the_film's_valence_edge_eV": 1.85, "share_on_the_guest": 0.29}, "lowest_empty_level": {"over_the_film's_valence_edge_eV": 3.63, "share_on_the_guest": 0.32}, "atoms_within_3.6_Å_of_the_guest_xyz": "O 0.29 1.01 -1.64; O -1.09 -0.09 1.62; O -0.46 -1.60 -1.19; O -0.05 2.02 0.77; Ta 2.32 -0.82 0.79; O -2.38 0.68 -1.16; Ta 2.26 0.89 -1.89; Ta 1.84 2.05 1.54; O 1.80 -0.82 -2.65; Ta 1.41 -2.44 -1.73; Ta -1.48 1.98 2.26; Ta -1.61 1.01 -2.97; O -0.88 -2.59 2.26; O 2.59 -2.45 -0.27; O 2.59 2.47 -0.23"}}}, "+1": {"mean_from_its_crystal_eV": {"r²SCAN": 1.54, "r²SCAN+rVV10": 1.39, "PBEsol": 1.39}, "mean_from_the_free_atom_eV": {"r²SCAN": -6.39, "r²SCAN+rVV10": -6.96, "PBEsol": -7.75, "HSE06": -6.06, "DD-PBE0": -6.11}, "r²SCAN_lowest_sites": {"cell 1": {"from_its_crystal_eV": 1.0, "charge_correction_in_that_eV": 0.11, "film's_bonds_changed": {"broken": {"Ta–O": 5}, "made": {"Ta–O": 8}}, "neighbours_Å": "O 1.96, O 2.04, O 2.04, O 2.06, O 2.19, Ta 2.55, O 2.77", "guest's_Bader_charge_e": 1.74, "cell's_moment_μB": 1.0, "guest's_Hirshfeld_moment_μB": 0.61, "highest_filled_level": {"over_the_film's_valence_edge_eV": 2.46, "share_on_the_guest": 0.46}, "atoms_within_3.6_Å_of_the_guest_xyz": "O 1.16 -1.53 -0.39; O -1.28 -1.14 -1.11; O 1.61 1.25 -0.02; O 0.10 0.14 2.05; O -1.34 1.66 0.49; Ta -2.42 0.43 -0.65; O -1.04 -2.14 1.43; Ta 1.12 1.98 -1.82; O -0.22 3.13 -1.23; Ta -1.98 -2.84 -0.05; Ta -1.09 -1.23 3.15"}, "cell 2": {"from_its_crystal_eV": 2.18, "charge_correction_in_that_eV": 0.1, "film's_bonds_changed": {"broken": {"Ta–O": 1}, "made": {"Ta–O": 2}}, "neighbours_Å": "O 1.93, O 2.03, O 2.13, O 2.14, O 2.18, O 2.22, Ta 2.52", "guest's_Bader_charge_e": 1.8, "cell's_moment_μB": 1.0, "guest's_Hirshfeld_moment_μB": 0.65, "highest_filled_level": {"over_the_film's_valence_edge_eV": 2.53, "share_on_the_guest": 0.48}, "atoms_within_3.6_Å_of_the_guest_xyz": "O -1.46 -1.18 -0.45; O 0.96 -1.75 0.35; O -1.14 1.75 -0.42; O 1.92 0.21 -0.91; O -0.84 -0.77 1.86; O 0.54 1.47 1.57; Ta 0.35 1.64 -1.89; Ta -0.98 -1.23 -2.35; Ta -0.93 1.10 2.77; O 1.41 2.76 -0.74; Ta 2.45 -1.79 -1.10; O 0.83 -2.13 -2.42; O 0.13 0.37 -3.38; Ta 0.57 -2.63 2.08; Ta -2.43 -1.97 1.45"}, "cell 3": {"from_its_crystal_eV": 1.44, "charge_correction_in_that_eV": 0.03, "film's_bonds_changed": {"broken": {"Ta–O": 4}, "made": {"Ta–O": 4}}, "neighbours_Å": "O 1.99, O 2.03, O 2.13, O 2.18, O 2.19, O 2.22, Ta 2.55", "guest's_Bader_charge_e": 1.81, "cell's_moment_μB": 1.0, "guest's_Hirshfeld_moment_μB": 0.62, "highest_filled_level": {"over_the_film's_valence_edge_eV": 2.94, "share_on_the_guest": 0.46}, "atoms_within_3.6_Å_of_the_guest_xyz": "O -0.86 0.70 1.64; O 1.56 -0.35 -1.25; O 0.14 1.89 -0.97; O 1.57 -0.09 1.50; O -2.05 0.12 -0.76; O -0.28 -1.99 0.94; Ta -1.78 -1.79 -0.35; Ta 0.36 -1.04 -2.64; Ta 0.42 0.91 3.02; O -0.23 0.57 -3.30; O -1.12 -2.31 -2.21; O 1.70 2.20 2.07"}}}, "+2": {"mean_from_its_crystal_eV": {"r²SCAN": 0.36, "r²SCAN+rVV10": 0.22, "PBEsol": 0.37}, "mean_from_the_free_atom_eV": {"r²SCAN": -7.57, "r²SCAN+rVV10": -8.14, "PBEsol": -8.78, "HSE06": -7.45, "DD-PBE0": -7.48}, "r²SCAN_lowest_sites": {"cell 1": {"from_its_crystal_eV": -0.11, "charge_correction_in_that_eV": 0.34, "film's_bonds_changed": {"broken": {"Ta–O": 5}, "made": {"Ta–O": 9}}, "neighbours_Å": "O 1.93, O 1.95, O 2.02, O 2.13, O 2.24, O 2.25, Ta 2.58", "guest's_Bader_charge_e": 2.02, "cell's_moment_μB": 0, "highest_filled_level": {"over_the_film's_valence_edge_eV": 2.16, "share_on_the_guest": 0.37}, "lowest_empty_level": {"over_the_film's_valence_edge_eV": 3.26, "share_on_the_guest": 0.34}, "atoms_within_3.6_Å_of_the_guest_xyz": "O 1.16 -1.42 -0.61; O 0.09 0.32 1.92; O 1.51 1.29 -0.37; O -1.30 -1.02 -1.35; O -1.00 -1.68 1.10; O -1.33 1.78 0.36; Ta -2.39 0.56 -0.81; Ta 1.05 2.17 -2.10; Ta -1.97 -2.68 -0.30; Ta -1.15 -1.05 2.99; O -0.31 3.23 -1.41; O -3.37 -1.18 -0.17"}, "cell 2": {"from_its_crystal_eV": 1.13, "charge_correction_in_that_eV": 0.29, "film's_bonds_changed": {"broken": {"Ta–O": 10}, "made": {"Ta–O": 8}}, "neighbours_Å": "O 1.96, O 2.03, O 2.03, O 2.10, O 2.16, O 2.17", "guest's_Bader_charge_e": 2.25, "cell's_moment_μB": 2.0, "guest's_Hirshfeld_moment_μB": 1.88, "highest_filled_level": {"over_the_film's_valence_edge_eV": 2.69, "share_on_the_guest": 0.52}, "atoms_within_3.6_Å_of_the_guest_xyz": "O 0.51 -0.71 -1.75; O -1.60 0.76 -0.99; O -1.42 -1.15 0.89; O 1.32 -1.20 1.10; O 0.58 1.95 -0.73; O -0.79 1.25 1.59; O 3.02 0.70 0.08; Ta -1.19 2.78 -1.23; Ta -2.36 0.02 2.27; O 1.79 2.28 1.73; Ta 0.42 1.52 3.05; Ta 2.94 -0.20 1.87; Ta -1.37 -3.13 0.72; O -0.62 -0.36 3.43; O -2.93 -1.57 -1.36; Ta 2.40 2.66 -0.27"}, "cell 3": {"from_its_crystal_eV": 0.05, "charge_correction_in_that_eV": 0.14, "film's_bonds_changed": {"broken": {"Ta–O": 4}, "made": {"Ta–O": 4}}, "neighbours_Å": "O 1.89, O 2.01, O 2.11, O 2.11, O 2.16, O 2.21, Ta 2.56", "guest's_Bader_charge_e": 2.06, "cell's_moment_μB": 0, "highest_filled_level": {"over_the_film's_valence_edge_eV": 2.25, "share_on_the_guest": 0.33}, "atoms_within_3.6_Å_of_the_guest_xyz": "O -0.83 0.73 1.53; O 1.50 -0.44 -1.26; O -0.23 -1.93 0.82; O 0.13 1.87 -0.98; O 1.58 -0.10 1.48; O -2.06 0.12 -0.80; Ta -1.79 -1.80 -0.39; Ta 0.35 -1.07 -2.72; Ta 0.47 0.92 3.02; O -0.24 0.55 -3.33; O -1.11 -2.31 -2.25; O 1.71 2.19 2.03"}}}, "+3": {"mean_from_its_crystal_eV": {"r²SCAN": -0.52, "r²SCAN+rVV10": -0.66, "PBEsol": -0.44}, "mean_from_the_free_atom_eV": {"r²SCAN": -8.44, "r²SCAN+rVV10": -9.01, "PBEsol": -9.58, "HSE06": -8.52, "DD-PBE0": -8.54}, "r²SCAN_lowest_sites": {"cell 1": {"from_its_crystal_eV": -0.79, "charge_correction_in_that_eV": 0.65, "film's_bonds_changed": {"broken": {"Ta–O": 5}, "made": {"Ta–O": 9}}, "neighbours_Å": "O 1.89, O 1.93, O 1.99, O 2.05, O 2.22, O 2.28", "guest's_Bader_charge_e": 2.26, "cell's_moment_μB": 1.0, "guest's_Hirshfeld_moment_μB": 0.59, "highest_filled_level": {"over_the_film's_valence_edge_eV": 1.9, "share_on_the_guest": 0.33}, "lowest_empty_level": {"over_the_film's_valence_edge_eV": 2.82, "share_on_the_guest": 0.3}, "atoms_within_3.6_Å_of_the_guest_xyz": "O 1.13 -1.40 -0.58; O 0.05 0.34 1.90; O 1.43 1.32 -0.42; O -1.33 -0.90 -1.28; O -1.03 -1.65 1.08; O -1.43 1.74 0.37; Ta -2.51 0.66 -0.86; Ta 1.00 2.25 -2.17; Ta -2.06 -2.65 -0.27; Ta -1.22 -1.02 2.98; O -0.42 3.18 -1.41"}, "cell 2": {"from_its_crystal_eV": -0.08, "charge_correction_in_that_eV": 0.59, "film's_bonds_changed": {"broken": {"Ta–O": 8}, "made": {"Ta–O": 8}}, "neighbours_Å": "O 1.85, O 1.98, O 2.00, O 2.01, O 2.17, O 2.22", "guest's_Bader_charge_e": 2.55, "cell's_moment_μB": 1.0, "guest's_Hirshfeld_moment_μB": 1.26, "atoms_within_3.6_Å_of_the_guest_xyz": "O 0.59 -0.59 -1.65; O -1.60 0.81 -0.84; O 1.26 -0.91 1.26; O -1.39 -1.02 1.04; O 0.59 2.00 -0.63; O -0.71 1.30 1.65; O 3.05 0.77 0.15; Ta -1.19 2.86 -1.12; Ta -2.35 0.17 2.39; Ta -1.37 -2.98 0.71; O -2.89 -1.61 -0.87; O 0.59 -3.35 0.35; O 1.85 2.35 1.79; Ta 0.46 1.65 3.13"}, "cell 3": {"from_its_crystal_eV": -0.69, "charge_correction_in_that_eV": 0.41, "film's_bonds_changed": {"broken": {"Ta–O": 4}, "made": {"Ta–O": 4}}, "neighbours_Å": "O 1.88, O 1.98, O 2.00, O 2.12, O 2.18, O 2.19", "guest's_Bader_charge_e": 2.26, "cell's_moment_μB": 1.0, "guest's_Hirshfeld_moment_μB": 0.52, "highest_filled_level": {"over_the_film's_valence_edge_eV": 1.95, "share_on_the_guest": 0.39}, "lowest_empty_level": {"over_the_film's_valence_edge_eV": 2.91, "share_on_the_guest": 0.3}, "atoms_within_3.6_Å_of_the_guest_xyz": "O -0.84 0.64 1.55; O 0.12 1.75 -0.93; O 1.47 -0.57 -1.24; O 1.55 -0.16 1.44; O -2.06 -0.02 -0.69; O -0.37 -1.97 0.86; Ta -1.86 -1.94 -0.34; Ta 0.33 -1.18 -2.72; Ta 0.46 0.83 3.05; O -0.27 0.45 -3.30; O 1.70 2.11 2.07; O -1.10 -2.41 -2.21; Ta -1.10 3.38 -0.37"}}}, "+4": {"mean_from_its_crystal_eV": {"r²SCAN": -1.76, "r²SCAN+rVV10": -1.88, "PBEsol": -1.55}, "mean_from_the_free_atom_eV": {"r²SCAN": -9.68, "r²SCAN+rVV10": -10.23, "PBEsol": -10.7, "HSE06": -10.04, "DD-PBE0": -10.04}, "r²SCAN_lowest_sites": {"cell 1": {"from_its_crystal_eV": -2.32, "charge_correction_in_that_eV": 1.0, "film's_bonds_changed": {"broken": {"Ta–O": 7}, "made": {"Ta–O": 10}}, "neighbours_Å": "O 1.77, O 1.88, O 2.00, O 2.02, O 2.16, O 2.60", "guest's_Bader_charge_e": 2.47, "cell's_moment_μB": 0, "highest_filled_level": {"over_the_film's_valence_edge_eV": 1.28, "share_on_the_guest": 0.42}, "lowest_empty_level": {"over_the_film's_valence_edge_eV": 2.91, "share_on_the_guest": 0.32}, "atoms_within_3.6_Å_of_the_guest_xyz": "O 0.83 -1.36 -0.76; O -0.03 0.45 1.83; O -0.64 0.82 -1.70; O 1.29 1.50 -0.39; O -1.09 -1.59 0.97; O -1.64 1.99 0.37; Ta -2.51 0.81 -0.83; Ta 0.75 2.32 -2.21; Ta -1.32 -0.93 2.91; O -3.24 -1.05 -0.51; Ta -2.24 -2.74 -0.18"}, "cell 2": {"from_its_crystal_eV": -1.12, "charge_correction_in_that_eV": 0.96, "film's_bonds_changed": {"broken": {"Ta–O": 10}, "made": {"Ta–O": 8}}, "neighbours_Å": "O 1.84, O 1.99, O 1.99, O 2.01, O 2.23, O 2.24", "guest's_Bader_charge_e": 2.53, "cell's_moment_μB": 2.0, "guest's_Hirshfeld_moment_μB": 1.34, "highest_filled_level": {"over_the_film's_valence_edge_eV": 2.08, "share_on_the_guest": 0.46}, "lowest_empty_level": {"over_the_film's_valence_edge_eV": 2.98, "share_on_the_guest": 0.37}, "atoms_within_3.6_Å_of_the_guest_xyz": "O 0.58 -0.57 -1.66; O -1.43 -1.00 0.96; O -1.57 0.87 -0.87; O 1.27 -0.96 1.23; O -0.70 1.30 1.67; O 0.63 2.05 -0.63; O 3.04 0.83 0.25; Ta -1.17 2.89 -1.12; Ta -2.35 0.18 2.38; Ta -1.42 -3.00 0.81; O -2.89 -1.50 -1.30; O 1.79 2.40 1.86; O 0.64 -3.51 0.31"}, "cell 3": {"from_its_crystal_eV": -1.84, "charge_correction_in_that_eV": 0.93, "film's_bonds_changed": {"broken": {"Ta–O": 2}, "made": {"Ta–O": 3}}, "neighbours_Å": "O 1.76, O 1.96, O 2.00, O 2.00, O 2.01", "guest's_Bader_charge_e": 2.49, "cell's_moment_μB": 0, "highest_filled_level": {"over_the_film's_valence_edge_eV": 1.65, "share_on_the_guest": 0.42}, "atoms_within_3.6_Å_of_the_guest_xyz": "O 0.27 1.73 0.17; O -1.53 -0.31 -1.18; O -1.01 -0.90 1.47; O 0.76 -0.48 -1.79; O 1.42 -0.93 1.06; Ta -2.59 -0.03 0.64; O -1.74 1.44 2.21; Ta 0.49 -2.37 2.12; Ta -0.82 -0.63 -3.10; O -2.76 1.81 -0.11; O 2.18 1.62 1.96; O -0.39 -3.25 0.77; O 3.36 0.20 -1.23"}}}, "+5": {"mean_from_its_crystal_eV": {"r²SCAN": -2.37, "r²SCAN+rVV10": -2.48, "PBEsol": -2.03}, "mean_from_the_free_atom_eV": {"r²SCAN": -10.29, "r²SCAN+rVV10": -10.83, "PBEsol": -11.18, "HSE06": -10.87, "DD-PBE0": -10.85}, "r²SCAN_lowest_sites": {"cell 1": {"from_its_crystal_eV": -2.51, "charge_correction_in_that_eV": 1.49, "film's_bonds_changed": {"broken": {"Ta–O": 6}, "made": {"Ta–O": 10}}, "neighbours_Å": "O 1.85, O 1.85, O 1.86, O 1.98, O 2.13, O 2.27", "guest's_Bader_charge_e": 2.86, "cell's_moment_μB": 1.0, "guest's_Hirshfeld_moment_μB": 0.65, "highest_filled_level": {"over_the_film's_valence_edge_eV": 1.75, "share_on_the_guest": 0.5}, "lowest_empty_level": {"over_the_film's_valence_edge_eV": 2.68, "share_on_the_guest": 0.46}, "atoms_within_3.6_Å_of_the_guest_xyz": "O -1.09 0.01 -1.49; O 1.06 -1.42 -0.53; O 0.07 0.35 1.82; O 1.31 1.39 -0.53; O -1.12 -1.57 0.90; O -1.45 1.71 0.32; Ta -2.75 1.01 -0.91; Ta -1.33 -0.99 2.88; Ta 0.89 2.35 -2.34; O -0.61 3.06 -1.56; O -3.32 -1.01 -0.46; Ta -2.27 -2.71 -0.24"}, "cell 2": {"from_its_crystal_eV": -1.83, "charge_correction_in_that_eV": 1.5, "film's_bonds_changed": {"broken": {"Ta–O": 10}, "made": {"Ta–O": 8}}, "neighbours_Å": "O 1.76, O 1.96, O 1.98, O 2.02, O 2.06, O 2.25", "guest's_Bader_charge_e": 2.83, "cell's_moment_μB": 1.0, "guest's_Hirshfeld_moment_μB": 0.75, "highest_filled_level": {"over_the_film's_valence_edge_eV": 1.41, "share_on_the_guest": 0.59}, "atoms_within_3.6_Å_of_the_guest_xyz": "O 0.52 -0.73 -1.52; O -1.37 -1.05 0.92; O -1.60 0.80 -0.85; O 1.22 -0.98 1.27; O 0.56 1.91 -0.50; O -0.73 1.27 1.71; O 2.98 0.77 0.30; Ta -1.23 2.82 -1.08; Ta -2.35 0.11 2.40; O 1.74 2.40 1.92; O 0.54 -3.50 0.39; Ta -1.51 -3.10 0.89; O -2.93 -1.60 -1.30"}, "cell 3": {"from_its_crystal_eV": -2.77, "charge_correction_in_that_eV": 1.23, "film's_bonds_changed": {"broken": {"Ta–O": 4}, "made": {"Ta–O": 4}}, "neighbours_Å": "O 1.78, O 1.86, O 1.89, O 1.93, O 2.14", "guest's_Bader_charge_e": 2.88, "cell's_moment_μB": 1.0, "guest's_Hirshfeld_moment_μB": 0.68, "highest_filled_level": {"over_the_film's_valence_edge_eV": 2.06, "share_on_the_guest": 0.52}, "atoms_within_3.6_Å_of_the_guest_xyz": "O 1.47 0.37 0.92; O 0.18 -0.26 -1.84; O -1.60 -0.23 0.98; O -0.49 1.84 -0.32; O 0.07 -2.13 0.15; O 2.57 -1.49 -0.40; O -2.38 -2.03 -0.93; Ta 3.46 0.10 0.11; O -2.90 0.31 -1.95; Ta -3.01 0.60 1.87"}}}, "+6": {"mean_from_its_crystal_eV": {"r²SCAN": -2.92, "r²SCAN+rVV10": -3.03, "PBEsol": -2.69}, "mean_from_the_free_atom_eV": {"r²SCAN": -10.85, "r²SCAN+rVV10": -11.38, "PBEsol": -11.84, "HSE06": -11.44, "DD-PBE0": -11.43}, "r²SCAN_lowest_sites": {"cell 1": {"from_its_crystal_eV": -2.9, "charge_correction_in_that_eV": 2.02, "film's_bonds_changed": {"broken": {"Ta–O": 6}, "made": {"Ta–O": 10}}, "neighbours_Å": "O 1.76, O 1.83, O 1.85, O 1.90, O 2.08, O 2.39", "guest's_Bader_charge_e": 3.14, "cell's_moment_μB": 0, "lowest_empty_level": {"over_the_film's_valence_edge_eV": 2.36, "share_on_the_guest": 0.45}, "atoms_within_3.6_Å_of_the_guest_xyz": "O 1.04 -1.35 -0.43; O -1.17 0.02 -1.40; O 0.01 0.41 1.80; O 1.18 1.40 -0.51; O -1.21 -1.44 0.89; O -1.56 1.78 0.35; Ta -2.86 1.09 -0.89; Ta -1.43 -0.92 2.89; Ta 0.77 2.42 -2.37; O -0.72 3.08 -1.56; O -0.87 -3.22 -1.21; Ta -2.37 -2.64 -0.25; O -3.42 -0.93 -0.45"}, "cell 2": {"from_its_crystal_eV": -2.76, "charge_correction_in_that_eV": 1.79, "film's_bonds_changed": {"broken": {"Ta–O": 14}, "made": {"Ta–O": 16}}, "neighbours_Å": "O 1.76, O 1.80, O 1.83, O 1.88, O 2.14", "guest's_Bader_charge_e": 3.09, "cell's_moment_μB": 0, "lowest_empty_level": {"over_the_film's_valence_edge_eV": 2.68, "share_on_the_guest": 0.35}, "atoms_within_3.6_Å_of_the_guest_xyz": "O 0.11 -1.22 1.27; O 1.54 0.89 -0.27; O -0.87 1.29 0.96; O -1.50 -0.48 -1.03; O 0.93 -1.46 -1.27; O 2.56 -0.63 1.66; Ta -0.76 -2.22 -2.20; O 0.32 3.21 -0.35; O -0.22 -0.61 -3.29; O -3.22 0.35 1.06; O 0.07 2.11 -2.71; O -1.45 -3.17 -0.60; Ta 1.81 -2.29 2.09"}, "cell 3": {"charge_correction_in_that_eV": 1.95, "film's_bonds_changed": {"broken": {"Ta–O": 4}, "made": {"Ta–O": 4}}, "neighbours_Å": "O 1.76, O 1.80, O 1.84, O 1.84, O 2.13", "guest's_Bader_charge_e": 3.17, "cell's_moment_μB": 0, "lowest_empty_level": {"over_the_film's_valence_edge_eV": 2.33, "share_on_the_guest": 0.46}, "atoms_within_3.6_Å_of_the_guest_xyz": "O 1.51 0.29 0.87; O 0.29 -0.28 -1.76; O -0.44 1.78 -0.22; O -1.48 -0.28 1.07; O 0.16 -2.12 0.19; O 2.71 -1.54 -0.34; O -2.27 -2.07 -0.85; O -2.77 0.26 -1.86; Ta 3.56 0.07 0.16; Ta -2.94 0.56 1.96"}}}}, "doubts": ["Some of these results are doubtful; see the notes after them."], "notes_on_the_results": {"doubts": ["At charge +2 in cell 2, in r²SCAN, r²SCAN+rVV10, PBEsol, HSE06 and DD-PBE0, an electron lies in the film, away from the guest.", "At charge +2 in cell 3, the program questions the state or energy in DD-PBE0 (unconfirmed_nonmagnetic_state).", "At charge +2, the cells' sites rank quite differently in PBEsol than in r²SCAN, so the mean there is probably too high, and its levels unsure.", "At charge +3 in cell 2, in r²SCAN, r²SCAN+rVV10, PBEsol, HSE06 and DD-PBE0, an electron lies in the film, away from the guest.", "At charge +3, the cells' sites rank quite differently in PBEsol than in r²SCAN, so the mean there is probably too high, and its levels unsure.", "At charge +4, the cells' sites rank quite differently in PBEsol than in r²SCAN, so the mean there is probably too high, and its levels unsure."]}, "run_times": ["the guest's starting places, by geometry alone, 3 runs: 5 to 6 s each on 4 vCPUs (AMD EPYC 9755).", "relaxations with a learned potential, and not DFT, 42 runs (106 atoms): 6 to 22 s each on one shared H100.", "relaxations at each charge, in r²SCAN at the searches' cutoff, in our DFT code, 3 runs (106 atoms): 266 to 338 s each on one H100.", "relaxations at each charge, in r²SCAN at the searches' cutoff, in our DFT code, 24 runs (106 atoms): 251 to 7,101 s each on 4 vCPUs (AMD EPYC, AMD EPYC 9755, Intel Xeon).", "relaxations of the film with the guest taken out, in r²SCAN at the searches' cutoff, in our DFT code, 13 runs (105 atoms): 116 to 2,120 s each on 4 vCPUs (AMD EPYC, AMD EPYC 9755, Intel Xeon).", "single points in r²SCAN, with the search for lower states, in our DFT code, 14 runs (105 atoms): 110 to 974 s each on 8 vCPUs (AMD EPYC 9755).", "single points in r²SCAN, then r²SCAN+rVV10, then PBEsol, with the search for lower states, in our DFT code, 24 runs (105 to 106 atoms): 105 to 1,098 s each on 8 vCPUs (AMD EPYC, AMD EPYC 9755).", "single points in HSE06, then DD-PBE0, with the search for lower states, in our DFT code, 3 runs (105 atoms): 15 to 18 s each on one H200.", "single points in HSE06, then DD-PBE0, with the search for lower states, in our DFT code, 21 runs (106 atoms): 19 to 91 s each on one H100.", "the free atom in r²SCAN, in our DFT code (1 atoms): 44 s on 8 vCPUs (AMD EPYC).", "the free atom in r²SCAN+rVV10, in our DFT code (1 atoms): 45 s on 8 vCPUs (AMD EPYC).", "the free atom in PBEsol, in our DFT code (1 atoms): 18 s on 8 vCPUs (AMD EPYC).", "the free atom in HSE06, in our DFT code (1 atoms): 46 s on 8 vCPUs (AMD EPYC).", "the free atom in DD-PBE0, in our DFT code (1 atoms): 110 s on 8 vCPUs (AMD EPYC).", "the guest's own crystal, relaxed in r²SCAN, in our DFT code (1 atoms): 10 s on 8 vCPUs (AMD EPYC).", "the guest's own crystal, relaxed in r²SCAN+rVV10, in our DFT code (1 atoms): 9 s on 8 vCPUs (AMD EPYC).", "the guest's own crystal, relaxed in PBEsol, in our DFT code (1 atoms): 8 s on 8 vCPUs (AMD EPYC)."]}